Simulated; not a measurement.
{"formula": "Ag2AlGeSe4", "space_group": "I-4", "property": "band gap", "method": {"name": "HSE06, without phonons or spin–orbit coupling", "program": "dft", "known_error": "In our tests HSE06 left no gap in two magnets that are measured to have one of about 1 eV or more."}, "notes": ["The calculation keeps the crystal's symmetry, so it could miss a gap that needs orbitals or charges to order, or atoms to pair."], "caution": "The crystal's structure or ground state is in some doubt; see the notes after the results.", "values": {"band_gap_eV": 0.0, "sizes_of_the_largest_moments_within_atomic_spheres_μB": {"Ge": 0.14, "Se": 0.11}}, "structure": {"cell": {"a": 6.023, "c": 11.226}, "sites": [["Ag", "2a", 0, 0, 0], ["Ag", "2c", 0, 0.5, 0.25], ["Al", "2b", 0, 0, 0.5], ["Ge", "2d", 0, 0.5, 0.75], ["Se", "8g", 0.2267, 0.2382, 0.6203]], "relaxed_in": "r²SCAN+rVV10", "starting_structure": "a calculated one from the Alexandria database"}, "ground_state": {"method": "r²SCAN+rVV10", "program": "dft", "energy_above_hull_meV_per_atom": 100, "band_gap_eV": 0.0, "magnetic_order": "ferromagnetic", "kind_of_order_is_decided_in_this_method": false}, "notes_on_the_results": {"notes": ["It isn't counted as a half-metal in HSE06: the majority spin has a gap of 1.56 eV, but the Fermi level lies at or beyond its lower edge.", "The remaining notes are on the crystal's structure and ground state.", "The magnetic order is undecided, since no order with opposed spins was tried. DFT often gives a metal weak moments that the real one lacks, so this one's may not be real."]}, "run_times": {"this_property": ["HSE06 single point with band energies (8 atoms, 75 k-points, bands at 7 k-points, spin-polarised): 1.7 min on 16 vCPUs (Intel Xeon).", "PBEsol+U single point (8 atoms, 16 k-points, spin-polarised): 4 s on 4 vCPUs (AMD EPYC).", "HSE06 single point (8 atoms, 75 k-points, spin-polarised): 41 s on 16 vCPUs (AMD EPYC).", "Together these used 38 vCPU-minutes."]}}